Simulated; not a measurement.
{"fragment": "CFC(O)CCO", "formula": "C4O2F", "face": "Cu(111)", "about": "Part of a network of reactions for the thermal atomic layer deposition of Cu on itself. The slab was cut from the crystal at rev-vdW-DF2's lattice (a = 3.608 Å), and is 6.2 Å thick, with its lowest 50% of atoms held. In rev-vdW-DF2's tests of this slab with Cl, CO and an adatom, a finer k-mesh than the energies' moved an energy of adsorption by up to 0.02 eV (1.4%), a wider cell (where the site was the same) by 0.03 eV (2.2%), and more held layers by 0.04 eV (3.0%), where the percentages are of those energies' mean size.", "method": "Plane-wave PAW DFT. rev-vdW-DF2 made the structures and vibrations, from starts that learned potentials proposed, and r²SCAN+rVV10, optB88-vdW and RPBE are single points on those structures. optB88-vdW is close kin to rev-vdW-DF2, so their agreement shows little, and RPBE has no dispersion, so it binds large fragments too weakly. A star marks what is adsorbed. Each fragment is alone in its cell on a clean face, where a film that grows is crowded and rough. Energies are electronic, with no zero-point energy unless they say so. The slab is Cu64, with its lowest 32 atoms held, in a cell of 0.90 nm² by 22.5 Å, with a dipole correction. Its k-mesh is 2×2 shifted for structures and 4×4 shifted for energies, which are extrapolated from a Gaussian smearing of 0.2 eV. Each energy had a search for lower electronic states. rev-vdW-DF2's also tested for a magnet, and the other methods have spin only where it found one. Free molecules and solids were relaxed in rev-vdW-DF2 too, in cells and meshes of their own, and each method has one cutoff for them and the slab. Atoms count as bonded within 1.22 times the sum of their covalent radii plus 0.1 Å, and hollows of different stacking aren't told apart. Wavenumbers are with the slab held still, so by the reduced mass the stretch of a bond to one of its atoms is too low, by up to about half where that atom is much the lighter.", "search": "The learned potential PET-MAD relaxed 112 starts, which were made by docking it at random sites. It then tried 96 changes to the lowest. Another learned potential relaxed 144 more starts. DFT relaxed 5 of the proposed structures.", "known_errors": ["Against 9 binding energies of H, O and small molecules on Ru, Rh and Ir, derived from measurements, the mean absolute error was 0.33 eV (29% of the mean size) in rev-vdW-DF2, 0.49 (43%) in r²SCAN+rVV10, 0.33 (29%) in optB88-vdW and 0.29 (25%) in RPBE. In rev-vdW-DF2, all of them were too strong. RPBE's error is mostly that of NH₃ and two alkanes, which it binds too weakly or not at all. In rev-vdW-DF2, 7 differences between them of over 0.2 eV (0.61 on average) were 25% off, and 100% had the right sign. So rev-vdW-DF2 missed our pass mark (0.2 eV and 25%, with differences under 50% off and 85% right in sign). Trends between faces are barely tested. No measured case had a halogen, a precursor or a large ligand, or was on Mo or a compound.", "A random 75 early fragments were searched again, about three times as hard and from another seed. In rev-vdW-DF2 that found a state over 0.1 eV lower (3% of a mean formation energy) in 6 of them, by at most 0.8 eV. The larger ones among them had had about 50 to 65 starts on PET-MAD, where later ones have 112."], "formation_energy_eV": {"reaction": "2 H2O(g) + 4 CH4(g) + HF(g) → CFC(O)CCO* + 10.5 H2(g)", "rev-vdW-DF2": 8.7, "r²SCAN+rVV10": 9.3, "optB88-vdW": 8.5, "RPBE": 10.24, "range": "1.74 eV, 19% of their mean size (0.80 eV without RPBE)", "signs": "agree"}, "in_rev-vdW-DF2": {"bonded": "C to 2 Cu (×2)", "bonds_to_the_slab_Å": {"C3–Cu(s)": [2.03, 2.08], "C6–Cu(s)": [1.98, 2.01]}, "own_bonds_Å": {"O1–C2": 1.17, "C2–C3": 1.34, "C3–C4": 1.52, "C4–O5": 1.22, "C4–C6": 1.49, "C6–F7": 1.38}, "bader_charge_e": -0.86, "bader_charges_e": {"O1": -1.06, "C2": 0.86, "C3": -0.18, "C4": 1.0, "O5": -1.05, "C6": 0.18, "F7": -0.62}, "work_function_eV": {"clean": 5.02, "with_it": 6.06}, "d_band_centre_of_the_bonded_atoms_when_clean_eV": -2.44, "largest_move_of_a_slab_atom_Å": 0.15, "wavenumbers_cm-1": "48 51 70 108 120 199 236 241 308 348 390 448 530 644 728 864 953 1007 1205 1611 2062", "poses_and_their_eV_above_it_on_the_structures_mesh": [["C to 2 Cu (×2)", 0.0], ["C to 2 Cu (×2)", 0.08], ["C to 2 Cu (×2); C to 1 Cu; O to 2 Cu", 0.5]], "structure_Å": "O1 0.00 0.00 3.15; C2 0.92 -0.16 2.45; C3 2.01 -0.38 1.70; C4 3.30 -0.55 2.47; O5 3.35 -0.61 3.69; C6 4.52 -0.66 1.61; F7 5.61 -0.96 2.40; Cu(s) 2.52 0.68 0.05; Cu(s) 1.38 -1.60 0.14; Cu(s) 3.99 -1.70 0.01; Cu(s) 5.09 0.59 0.13"}, "run_times": ["a search for a fragment's poses with the learned potential PET-MAD (71 atoms): 561 s on 16 vCPUs (AMD EPYC).", "relaxations with a learned potential, and not DFT (71 atoms): 29 s on one shared H100.", "rev-vdW-DF2 relaxation of a slab, 6 runs (64 to 71 atoms): 33 to 759 s each on 16 vCPUs (AMD EPYC, Intel Xeon).", "rev-vdW-DF2 single point on a slab, with a search for lower electronic states, 3 runs (64 to 71 atoms): 61 to 408 s each on 16 vCPUs (AMD EPYC, Intel Xeon).", "r²SCAN+rVV10 single point on a slab, with a search for lower electronic states, 2 runs (64 to 71 atoms): 156 to 237 s each on 16 vCPUs (AMD EPYC, Intel Xeon).", "optB88-vdW single point on a slab, with a search for lower electronic states, 2 runs (64 to 71 atoms): 51 to 137 s each on 16 vCPUs (AMD EPYC, Intel Xeon).", "RPBE single point on a slab, with a search for lower electronic states, 2 runs (64 to 71 atoms): 42 to 59 s each on 16 vCPUs (AMD EPYC).", "rev-vdW-DF2 force constants of an adsorbate by finite differences in the DFT code, 2 runs (71 atoms): 315 to 373 s each on 16 vCPUs (AMD EPYC, Intel Xeon)."]}